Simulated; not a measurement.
{"formula": "Rb5H4Cl", "space_group": "Immm", "property": "band gap", "method": {"name": "HSE06, without phonons or spin–orbit coupling, but for the values that name the coupling", "program": "dft"}, "notes": ["HSE06's band edges were sought on its k-mesh, at points where the ground state's bands lie at or near their edges, and where its own levels pointed to a narrower gap. So a place that symmetry doesn't fix is usually taken from those bands, and is only rough.", "Coordinates of k are in the reciprocal axes of the conventional cell."], "structure": {"cell": {"a": 4.288, "b": 6.205, "c": 21.562}, "sites": [["Rb", "2a", 0, 0, 0], ["Rb", "4i", 0, 0, 0.1986], ["Rb", "4i", 0, 0, 0.3886], ["H", "4j", 0.5, 0, 0.1028], ["H", "4j", 0.5, 0, 0.2952], ["Cl", "2d", 0.5, 0, 0.5]], "relaxed_in": "r²SCAN+rVV10", "starting_structure": "a calculated one from the Alexandria database"}, "values": {"band_gap_eV": 4.19, "gap_type": "indirect", "valence_top_at": "zone-boundary point k = (0.5, 0.5, 0.5)", "conduction_bottom_at": "near k = (0, 0.5, 0)", "least_direct_gap_eV": 4.24, "least_direct_gap_at": "zone-boundary point k = (0.5, 0.5, 0.5)", "band_gap_with_spin_orbit_eV": 4.19}, "ground_state": {"method": "r²SCAN+rVV10", "program": "dft", "energy_above_hull_meV_per_atom": 14, "band_gap_eV": 3.53, "magnetic_order": "none"}, "notes_on_the_results": {"notes": ["Spin–orbit coupling doesn't change the gap in r²SCAN on this structure, and so is taken not to change HSE06's."], "on_the_method": {"known_error": "In our tests on ten ionic halides to which it gave 4 to 6 eV, HSE06 was 1.1 to 2.6 eV narrower than the measured band gap."}}, "run_times": {"this_property": ["HSE06 single point with band energies (10 atoms, 25 k-points, bands at 8 k-points): 10 s on 16 vCPUs (Intel Xeon).", "r²SCAN single point, 2 runs (10 atoms): 8 s (200 k-points) and 12 s (36 k-points) on 4 vCPUs (Intel Xeon).", "r²SCAN single point with band energies, 3 runs (10 atoms, 36 k-points): from 17 s (bands at 35 k-points) to 20 s (bands at 63 k-points) on 4 vCPUs (Intel Xeon), summing to 55 s.", "r²SCAN+SOC single point with band energies (10 atoms, 36 k-points, with a search for the band edges over many further k-points): 8 s on 16 vCPUs (Intel Xeon).", "Together these used 9.8 vCPU-minutes.", "Of these, the runs added for a study of the band edges with spin–orbit coupling (methods run: r²SCAN, r²SCAN+SOC) used 7.1 vCPU-minutes.", "A calculation may also rest on runs that weren't added for it."]}}